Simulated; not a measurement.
{"formula": "CuO", "space_group": "P4_2/mmc", "property": "relaxed structure and ground state", "method": {"name": "BLYP", "program": "dft", "in_general": "The crystal is relaxed with density functional theory in a plane-wave PAW code, using BLYP, a GGA functional, with spin. DFT starts from a learned potential's guess (PET-MAD or PET-OMat) where that lies near the starting structure, and from the starting structure too where the guess goes far. A few collinear magnetic orders are tried wherever a moment survives, and the relaxation keeps the starting symmetry unless such an order lowers it. All this is at 0 K, for perfectly ordered crystals, without zero-point energy, spin–orbit coupling, a Hubbard U or long-range dispersion forces."}, "structure": {"cell": {"a": 2.993, "c": 5.198}, "sites": [["Cu", "2c", 0, 0.5, 0], ["O", "2e", 0, 0, 0.25]], "relaxed_in": "BLYP", "starting_structure": "a measured one from the Crystallography Open Database", "before_relaxation": {"space_group": "C2/c", "cell": {"a": 4.684, "b": 3.423, "c": 5.129, "beta": 99.54}, "sites": [["Cu", "4c", 0.25, 0.25, 0], ["O", "4e", 0, 0.0816, 0.25]]}}, "values": {"volume_Å3_per_atom": 11.64, "density_g_per_cm3": 5.67, "formation_energy_eV_per_atom": -0.688, "band_gap_eV": 0.0, "magnetic_order": "none"}, "measured": ["The calculation began from the structure of COD 7212242 (Volanti et al., CrystEngComm, 2010, doi:10.1039/b922978g)."], "notes_on_the_results": {"notes": ["Relaxed CuO: space group P4_2/mmc, 4 atoms in the primitive cell, 11.64 Å³ per atom, 5.67 g/cm³", "The crystal began in space group C2/c with 4 atoms in the primitive cell, and ended within 0.03 Å of this higher symmetry.", "Neighbours: Cu has 4 O at 1.98 Å [CuO₄ square, angles 82 to 98°]. O has 4 Cu at 1.98 Å. The shortest Cu–Cu distance is 2.99 Å.", "DFT ends in this structure both from the starting structure and from a learned potential's guess.", "Formation energy: −0.688 eV per atom, from fcc Cu (space group Fm-3m) and O₂ molecules.", "Magnetism: no moments. No lower state came from starting with parallel or opposed spins.", "Band gap (BLYP): none, so it is a metal. The density of states at the Fermi level, averaged over about 0.1 eV, is 0.56 per eV per atom."]}, "run_times": {"this_calculation": ["BLYP single point, 19 runs: from 4 s (4 atoms, 243 k-points, spin-polarised) to 17 s (8 atoms, 250 k-points, spin-polarised, light settings) on 4 vCPUs (AMD EPYC), summing to 2.5 min.", "BLYP relaxation, 4 runs (4 atoms): from 4 s (300 k-points, 2 steps) to 11 s (980 k-points, 8 steps) on 4 vCPUs (AMD EPYC), summing to 32 s.", "BLYP relaxation (4 atoms, 4,356 k-points, 4 steps): 9 s on 16 vCPUs (AMD EPYC).", "BLYP single point with band energies (4 atoms, 980 k-points, bands at 1,165 k-points): 10 s on 4 vCPUs (AMD EPYC).", "Together these used 15 vCPU-minutes."]}}